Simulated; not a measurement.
{"formula": "BaSrTa2O7", "space_group": "Immm", "property": "effective masses", "method": {"name": "r²SCAN without spin–orbit coupling or phonons, as the bare bands' conductivity masses, averaged over each edge's carriers at 300 K", "program": "The DFT code and BoltzTraP2 26.3.1", "known_error": "In our tests against HSE06 with spin–orbit coupling, r²SCAN's mean masses were 8% off for the electrons of 12 semiconductors and 13% off for the holes of nine, which were mostly too light."}, "notes": ["A carrier's mass is the harmonic mean over directions.", "The distance to the next band is the least at one k-point, among the states within 0.1 eV of the edge.", "Values are capped at 50 mₑ. A heavier mass is only rough, and the interpolation's noise can make it far too light.", "Coordinates of k are in the reciprocal axes of the conventional cell.", "The remaining notes are on the crystal's structure and ground state.", "The gap in r²SCAN is typically 20 to 30% too narrow, by our tests."], "values": {"electron_mass_mₑ": 0.5, "electron_masses_by_direction_mₑ": {"along b": 0.33, "along a": 0.34, "along c": "over 50"}, "electron_density_of_states_mass_mₑ": 1.2, "effective_density_of_conduction_states_at_300_K_per_cm3": 3.5e+19, "conduction_bottom_at": "zone-boundary point k = (0, 0, 1)", "distance_to_the_next_conduction_band_eV": 0.1, "hole_mass_mₑ": 2.5, "hole_masses_by_direction_mₑ": {"along a": 0.88, "along b": 21, "along c": "over 50"}, "hole_density_of_states_mass_mₑ": 5.5, "effective_density_of_valence_states_at_300_K_per_cm3": 3.2e+20, "valence_top_at": "zone-boundary point k = (0.5, 0, 0.5)", "distance_to_the_next_valence_band_eV": 0.02}, "structure": {"cell": {"a": 3.993, "b": 7.838, "c": 20.297}, "sites": [["Ba", "4i", 0, 0, 0.2379], ["Sr", "2a", 0, 0, 0], ["Sr", "2d", 0.5, 0, 0.5], ["Ta", "8l", 0, 0.252, 0.3972], ["O", "4h", 0, 0.2129, 0.5], ["O", "4i", 0, 0, 0.3876], ["O", "4j", 0.5, 0, 0.0794], ["O", "8l", 0, 0.2464, 0.0924], ["O", "8l", 0, 0.2966, 0.3072]], "relaxed_in": "r²SCAN", "starting_structure": "a measured one from the Crystallography Open Database"}, "ground_state": {"method": "r²SCAN", "program": "dft", "energy_above_hull_meV_per_atom": 0, "magnetic_order": "none"}, "notes_on_the_results": {"notes": ["Electrons, whose edge lies at the zone-boundary point k = (0, 0, 1): 0.33 mₑ along b, 0.34 along a and 12000 along c, with a harmonic mean of 0.50. Their density-of-states mass, with all bands and valleys, is 1.25 mₑ. At the edge's own wavevector, the next band lies 0.11 eV higher. Among the states within 0.1 eV of the edge, that vertical distance falls to about 0.10 eV.", "Holes, whose edge lies at the zone-boundary point k = (0.5, 0, 0.5): 0.88 mₑ along a, 20.8 along b and 170 along c, with a harmonic mean of 2.51. Their density-of-states mass, with all bands and valleys, is 5.46 mₑ. At the edge's own wavevector, the next band lies 0.14 eV lower. Among the states within 0.1 eV of the edge, that vertical distance falls to about 0.02 eV."]}, "run_times": {"this_property": ["r²SCAN single point with band energies, 6 runs (22 atoms, 36 k-points): from 7 s (bands at 48 k-points) to 30 s (bands at 320 k-points) on 16 vCPUs (AMD EPYC), summing to 1.9 min.", "BoltzTraP2, band interpolation and Boltzmann transport (22 atoms, 7 bands, 502 irreducible k-points): 23 s on 4 vCPUs (AMD EPYC).", "Together these used 31 vCPU-minutes."]}}